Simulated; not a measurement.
{"formula": "BaNi2S3", "space_group": "Cmcm", "property": "magnetic ground state among collinear orders", "method": {"name": "r²SCAN", "program": "dft", "known_error": "On insulators without a U in our tests, it told rightly whether a magnet has a net moment or is an antiferromagnet in 124 of 135, missed measured ordered moments by 0.4 μB on average, and gave an order to 9 of 22 that really have none. Its competing phases and elements may have used any of our builds. Put on one zero, their energies agreed within 0.13 meV per atom in nine of ten, but about one magnetic run in fifty ended in another state."}, "notes": ["The moments are spins alone, and a site's is that within a sphere whose radius is about 0.4 of its atom's shortest bond.", "A label such as S2 counts that element's sites, in the structure's order.", "r²SCAN's large moments can open a gap in a chalcogenide or pnictide of Fe, Co or Ni that is really a metal, as FeSe is, though a real gap may also be over twice as wide."], "caution": "Some of these results are doubtful; see the notes after them.", "structure": {"cell": {"a": 8.874, "b": 10.988, "c": 5.135}, "sites": [["Ba", "4c", 0, 0.1842, 0.25], ["Ni", "8e", 0.343, 0, 0], ["S", "4c", 0, 0.6107, 0.25], ["S", "8g", 0.2111, 0.8772, 0.25]], "relaxed_in": "r²SCAN", "starting_structure": "a calculated one from the Alexandria database"}, "values": {"magnetic_order": "antiferromagnetic", "kind_of_order_is_decided_in_this_method": true, "net_moment_μB_per_formula_unit": 0.0, "site_moments_μB": {"Ni": [1.02, -1.02], "S2": [0.18, -0.18]}, "list_of_orders": [{"order": "the ground state's order (spins opposed in none of the Ni–Ni pairs at 2.57 Å, all at 2.79 Å and none at 5.74 Å)", "energy_meV_per_magnetic_atom": -65}, {"order": "spins opposed in none of the Ni–Ni pairs at 2.57 Å, all at 2.79 Å and half at 5.74 Å", "energy_meV_per_magnetic_atom": -47}, {"order": "spins opposed in none of the Ni–Ni pairs at 2.57 Å, all at 2.79 Å and all at 5.74 Å", "energy_meV_per_magnetic_atom": -38}, {"order": "spins opposed in none of the Ni–Ni pairs at 2.57 Å, none at 2.79 Å and half at 5.74 Å", "energy_meV_per_magnetic_atom": -28}, {"order": "parallel spins", "energy_meV_per_magnetic_atom": 0}, {"order": "spins opposed in all of the Ni–Ni pairs at 2.57 Å, all at 2.79 Å and all at 5.74 Å (0.5 μB on Ni)", "energy_meV_per_magnetic_atom": 31}]}, "ground_state": {"method": "r²SCAN", "program": "dft", "energy_above_hull_meV_per_atom": 66}, "notes_on_the_results": {"notes": ["By their coarse meshes of k-points, the list's energies can be several meV off.", "Another structure of this formula, one built by analogy with a form of BaPt₂S₃, in space group P4_12_12, lies 29 meV per atom below the crystal.", "Spins are parallel out to 2.57 Å, and opposed in all of the Ni–Ni pairs at 2.79 Å and in all at 3.79 Å. The spins form (100) layers 1.6 to 2.8 Å apart, two up and two down.", "This is the lowest state found from 26 collinear starts. The list's distances and energies, per Ni, are from rougher runs with fewer k-points, on one structure close to the final one. With the two compared states relaxed and with the full k-points, this state lies 27 meV per Ni below the state without moments. The list leaves out further states, from +35 up."]}}